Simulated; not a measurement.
{"title": "H₂O(g) → OH* + H*, at the two atoms of one dimer (bare Si and bare Si) on otherwise Cl-covered Si(001)-2×1", "sort": "dissociative adsorption", "process": "epitaxy on Si from the vapour, or its doping, pretreatment or contamination", "equation": "H₂O(g) → OH* + H*", "surface": "Cl-covered Si(001)-2×1: rows of dimers, eight to a cell. Each dangling bond bears Cl, except at the reacting site. The site is the two atoms of one dimer (Si and Si), which are bare. What it costs to uncover a site isn't counted. In the equation, * marks a group on the surface.", "molecules": ["water"], "series": [{"series": "dissociative adsorption, as the cover of the other sites changes (reaction: H₂O(g) → OH* + H*; crystal: Si; face: (001)-2×1; at the two atoms of one dimer (bare Si and bare Si))", "what_changes": "the cover of the other sites", "here": "Cl"}, {"series": "dissociative adsorption, as the reaction changes (crystal: Si; face: (001)-2×1; cover of the other sites: Cl; at the two atoms of one dimer (bare Si and bare Si))", "what_changes": "the reaction", "here": "H₂O(g) → OH* + H*"}, {"series": "dissociative adsorption, as the crystal changes (reaction: H₂O(g) → OH* + H*; face: (001)-2×1; cover of the other sites: Cl; site: the two atoms of one dimer)", "what_changes": "the crystal", "here": "Si, at the two atoms of one dimer (bare Si and bare Si)"}], "method": {"slab": "The slab has 7 atomic layers, and was built at the bulk's r²SCAN+rVV10 lattice constants. Its lowest two layers are held, as is the underside's ending of H. The top's reconstruction and cover were chosen, and weren't tested against others. For this record DFT relaxed all but the 64 held atoms of the slab's 158 (Si₁₁₂H₃₂Cl₁₄), in a periodic cell of 15.37 by 15.37 Å at 90° (2.36 nm²) that is 25 Å high. Any DFT that went into making the slab beforehand, as for its lattice constants, was done in our DFT code, another plane-wave PAW code.", "dft": "Plane-wave PAW DFT in VASP 6.6.1, with a cutoff of 500 eV, the single k-point (0.25, 0.25), Gaussian smearing of 0.02 eV and a dipole correction. Each gas is one molecule in a box, at the same cutoff. The PAW datasets are VASP's Cl_h, H_GW, O_GW_new and Si, whose projectors are applied in real space on slabs. Structures were converged on r²SCAN+rVV10's own forces, to 0.03 eV/Å unless a doubt says otherwise, by our optimiser, in which a learned potential only chooses the next point. Each energy is then a single point from a fresh start, with its total moment held at a whole number. Where a closed shell on a slab had orbitals that polarise easily, or a narrow gap, a start with opposed moments was tried too, and a triplet if that won, if the gap was narrow or, in r²SCAN+rVV10, if one atom had filled and empty levels close together. A molecule with a small gap was tried at other total moments. Other methods began from r²SCAN+rVV10's moments, and on a slab kept an open shell's total. The lowest state is given, and that search can miss a lower one. The values in HSE06-D3(BJ), rev-vdW-DF2 and RPBE are such single points on r²SCAN+rVV10's structures, and not those methods' own minima or saddles. RPBE has no dispersion term, so can put a state that dispersion binds, as it does a large adsorbed molecule, far too high. Short launches in RPBE start each run, seed its spins, and print the charges of r²SCAN+rVV10's orbitals, which they then hold still. Their energies and forces, of which VASP can warn, aren't used.", "search": "Paths were searched with the potential PET-MAD (PET-MAD-S 1.6, learned from r²SCAN without spin), with D3(BJ) added. From 2 choices of reacting atoms it relaxed 102 poses with the bonds half made, tried to climb from 8 of them to saddles, and drove the bonds from 10 other starts, and found 15 paths, repeats included. One of the lowest paths was then tried in DFT. Each saddle has a negative curvature in DFT, and was followed down on both sides. A lower path, or another reaction altogether, may exist. Any barrier between the gas and the path's start wasn't searched for in DFT.", "clusters": "A value “on a cluster” is the slab's in HSE06-D3(BJ), plus the named method's less HSE06-D3(BJ)'s on H14OSi9, which is cut from each structure around the reacting atoms, with H on its 12 cut bonds. A gas is its own cluster. Those runs are PySCF's, all-electron and scalar-relativistic (X2C), with density fitting and no counterpoise correction. The functionals are in x2c-TZVPPall with added diffuse functions, and the VV10 and rVV10 terms are evaluated on densities that were converged without them. CCSD(T) is on restricted Hartree–Fock orbitals in x2c-TZVPPall, with a frozen core, and without the empty natural orbitals that MP2 and HSE06 hardly fill. MP2 adds those orbitals and the step to x2c-QZVPPall with diffuse functions, without extrapolating. Whatever the cluster leaves out, such as most of a molecule's binding by dispersion, stays the hybrid's. As a test of the cut, the change from r²SCAN+rVV10 to HSE06-D3(BJ) in the barrier differs by 0.00 eV between cluster and slab, or 1% of that value. In six other cases, ωB97M-V's values on a cluster lay a mean 0.07 eV (6%) from its values on the whole slab in our DFT code, mostly binding more, and 0.19 eV (25%) for one adsorption.", "zero_point_terms": "They are harmonic, from the vibrations of 9 atoms at and around the reacting bonds, with all the others held. Each is for r²SCAN+rVV10's own states, and needn't suit a method whose value is between others. DFT's are from central differences of 0.03 Å, which soften the turning of an X–H, so that a free H₂'s or HF's reads up to about 200i cm⁻¹. "}, "known_errors": ["This sort of step missed our check against measurements. Against 3 measured activation energies of hydrides' and HCl's sticking on Si(001) and Ge(001), with zero-point terms added and the lowest of our mechanisms for each, r²SCAN+rVV10 was off by 0.33 eV on average (98% of their mean size), and too low in each. On the same structures the error was 0.26 eV (77%) in HSE06-D3(BJ), 0.21 eV (62%) in rev-vdW-DF2, 0.19 eV (57%) in RPBE. An apparent activation energy of sticking is only a rough measure of the saddle's energy from the gas. These checks, and any counts of repeated searches, are from calculations in our DFT code, another code. On our DFT code's structures for 81 cases, VASP's barriers and energies differed from that code's by a mean 0.016 eV in r²SCAN+rVV10 (1.4% of their mean size), by 0.009 eV or less in HSE06-D3(BJ) and RPBE (under 1%), and by 0.031 eV in rev-vdW-DF2 (3%). In the 38 quickest of 64 cases that were repeated whole, r²SCAN+rVV10's values differed by a median 0.013 eV (1%). But three of those searches ended with another path or site, and had values up to fourfold, or 1.5 eV, apart.", "In 94 random steps of this kind, a second search with two to four times the tries found a path more than 0.1 eV lower, or one with no barrier, in 6, where barriers averaged 1.0 eV. Six slower ones hadn't ended, and neither search can find a mechanism that wasn't among its routes.", "In our DFT code, a finer k-mesh moved barriers and reaction energies by under 0.01 eV on average (under 1%), and by 0.17 eV at most.", "Energies are electronic ones, extrapolated to no smearing, with no zero-point, thermal or entropy terms and no spin–orbit coupling. They hold for this slab and coverage, and the slab's size wasn't varied for this case."], "reacting_bonds": {"site_and_mechanism": "OH goes to a surface Si atom and H to the other", "bonds_to_form": ["O159–Si11", "H160–Si12"], "bonds_to_break": ["O159–H160"]}, "outcome": "One saddle was found on the path.", "values": [{"quantity": "barrier", "definition": "The energy of the saddle less that of the adsorbed complex. The path itself starts 0.03 eV above the latter, and no barrier between those two was calculated.", "eV": {"r²SCAN+rVV10": 0.42, "CCSD(T) on a cluster": 0.59, "HSE06-D3(BJ)": 0.5, "rev-vdW-DF2": 0.48, "RPBE": 0.44, "ωB97M-V on a cluster": 0.62}, "agreement": "The slab's 3 methods with dispersion span 0.08 eV, or 19% of r²SCAN+rVV10's value.", "zero_point_term_to_add_eV": {"r²SCAN+rVV10": -0.16}}, {"quantity": "saddle's energy from the gas", "definition": "The energy of the saddle less that of the reactants apart. It's negative where the saddle lies below the gas's level.", "eV": {"r²SCAN+rVV10": -0.8, "CCSD(T) on a cluster": -0.53, "HSE06-D3(BJ)": -0.66, "rev-vdW-DF2": -0.67, "RPBE": -0.25, "ωB97M-V on a cluster": -0.63}, "agreement": "The slab's 3 methods with dispersion agree on the sign, and span 0.14 eV, or 18% of r²SCAN+rVV10's value. RPBE, without dispersion, has the same sign as r²SCAN+rVV10.", "zero_point_term_to_add_eV": {"r²SCAN+rVV10": -0.04}}, {"quantity": "reverse barrier", "definition": "The energy of the saddle less that of the path's end.", "eV": {"r²SCAN+rVV10": 2.14, "CCSD(T) on a cluster": 2.32, "HSE06-D3(BJ)": 2.11, "rev-vdW-DF2": 1.97, "RPBE": 2.04, "ωB97M-V on a cluster": 2.3}, "agreement": "The slab's 3 methods with dispersion span 0.17 eV, or 8% of r²SCAN+rVV10's value.", "zero_point_term_to_add_eV": {"r²SCAN+rVV10": -0.06}}, {"quantity": "adsorption energy", "definition": "The energy of the adsorbed complex less that of the reactants apart. It's negative where the gas binds, before it reacts. Only places near the reacting sites were searched.", "eV": {"r²SCAN+rVV10": -1.22, "CCSD(T) on a cluster": -1.11, "HSE06-D3(BJ)": -1.16, "rev-vdW-DF2": -1.15, "RPBE": -0.68, "ωB97M-V on a cluster": -1.26}, "agreement": "The slab's 3 methods with dispersion agree on the sign, and span 0.07 eV, or 6% of r²SCAN+rVV10's value. RPBE, without dispersion, has the same sign as r²SCAN+rVV10.", "zero_point_term_to_add_eV": {"r²SCAN+rVV10": 0.12}}, {"quantity": "reaction energy", "definition": "The energy of the path's end less that of the reactants apart. It's negative where the step releases energy. The product is the minimum in which this path ends, and may not be the lowest.", "eV": {"r²SCAN+rVV10": -2.94, "CCSD(T) on a cluster": -2.85, "HSE06-D3(BJ)": -2.77, "rev-vdW-DF2": -2.64, "RPBE": -2.29, "ωB97M-V on a cluster": -2.93}, "agreement": "The slab's 3 methods with dispersion agree on the sign, and span 0.30 eV, or 10% of r²SCAN+rVV10's value. RPBE, without dispersion, has the same sign as r²SCAN+rVV10.", "zero_point_term_to_add_eV": {"r²SCAN+rVV10": 0.02}}], "rate_constants": {"about": "log₁₀ of rates in s⁻¹ over one saddle at one site, by harmonic transition-state theory. Each takes its method's energies, and r²SCAN+rVV10's quantum vibrations of the atoms that the zero-point terms cover, with those under 50 cm⁻¹ raised to that. The spread is that of the methods with dispersion. It isn't the whole error, since tunnelling, other paths, anharmonic motion and the other atoms' entropy are left out. None is given where a barrier is too low for the theory, or from a molecule that the method binds by under 3kT. They haven't been checked against measurements, and aren't rates of growth or etching.", "tables": [{"of": "From the gas over the saddle. It's for a free site and an ideal gas at 1 Torr, and holds while adsorbed molecules mostly desorb again. None is given where they would mostly fill the site.", "rates": [{"celsius": 800, "log10_per_second": {"r²SCAN+rVV10": null, "CCSD(T) on a cluster": 4.8, "HSE06-D3(BJ)": null, "rev-vdW-DF2": null, "RPBE": 3.5, "ωB97M-V on a cluster": null}}, {"celsius": 1000, "log10_per_second": {"r²SCAN+rVV10": null, "CCSD(T) on a cluster": 4.5, "HSE06-D3(BJ)": null, "rev-vdW-DF2": null, "RPBE": 3.4, "ωB97M-V on a cluster": null}}]}, {"of": "From the adsorbed complex over the saddle. The molecule can desorb instead, so this doesn't rank gases by how readily they react.", "rates": [{"celsius": 400, "log10_per_second": {"r²SCAN+rVV10": 10.8, "CCSD(T) on a cluster": 9.5, "HSE06-D3(BJ)": 10.2, "rev-vdW-DF2": 10.4, "RPBE": 10.7, "ωB97M-V on a cluster": 9.3}, "spread_in_decades": 1.5}, {"celsius": 600, "log10_per_second": {"r²SCAN+rVV10": 11.3, "CCSD(T) on a cluster": 10.3, "HSE06-D3(BJ)": 10.8, "rev-vdW-DF2": 11.0, "RPBE": 11.2, "ωB97M-V on a cluster": 10.1}, "spread_in_decades": 1.2}, {"celsius": 800, "log10_per_second": {"r²SCAN+rVV10": 11.6, "CCSD(T) on a cluster": 10.8, "HSE06-D3(BJ)": 11.2, "rev-vdW-DF2": 11.4, "RPBE": 11.5, "ωB97M-V on a cluster": 10.7}, "spread_in_decades": 0.9}, {"celsius": 1000, "log10_per_second": {"r²SCAN+rVV10": 11.8, "CCSD(T) on a cluster": 11.2, "HSE06-D3(BJ)": 11.5, "rev-vdW-DF2": 11.6, "RPBE": 11.8, "ωB97M-V on a cluster": 11.0}, "spread_in_decades": 0.8}]}, {"of": "Backwards from the path's end over the saddle.", "rates": [{"celsius": 400, "log10_per_second": {"r²SCAN+rVV10": -2.9, "CCSD(T) on a cluster": -4.2, "HSE06-D3(BJ)": -2.6, "rev-vdW-DF2": -1.5, "RPBE": -2.1, "ωB97M-V on a cluster": -4.1}, "spread_in_decades": 2.7}, {"celsius": 600, "log10_per_second": {"r²SCAN+rVV10": 0.7, "CCSD(T) on a cluster": -0.3, "HSE06-D3(BJ)": 0.9, "rev-vdW-DF2": 1.7, "RPBE": 1.3, "ωB97M-V on a cluster": -0.2}, "spread_in_decades": 2.0}, {"celsius": 800, "log10_per_second": {"r²SCAN+rVV10": 3.0, "CCSD(T) on a cluster": 2.1, "HSE06-D3(BJ)": 3.2, "rev-vdW-DF2": 3.8, "RPBE": 3.5, "ωB97M-V on a cluster": 2.2}, "spread_in_decades": 1.7}, {"celsius": 1000, "log10_per_second": {"r²SCAN+rVV10": 4.5, "CCSD(T) on a cluster": 3.8, "HSE06-D3(BJ)": 4.7, "rev-vdW-DF2": 5.2, "RPBE": 4.9, "ωB97M-V on a cluster": 3.9}, "spread_in_decades": 1.4}]}]}, "notes": ["HSE06-D3(BJ)'s exact exchange is on VASP's coarser grid (PRECFOCK = Fast). "], "states": {"about": "All of these are r²SCAN+rVV10's, unless a key names another method. An atom's number is its place in the cell, and a bonded neighbour is any atom within about 1.3 times the sum of the covalent radii, which at a saddle can be a mere contact. Energies count from the surface before the step, with any arriving gas far away. An imaginary wavenumber is from DFT's curvature along a direction that the optimiser's model gave, so its size is roughly a lower limit. Stiff vibrations are the harmonic ones above 1300 cm⁻¹, of the atoms around the reacting bonds alone. A slab's gap and edges are those of the whole thin slab at its k-points, surface states and underside included, so they aren't the material's own. Those points omit Γ, so they can overstate even the slab's gap, and serve only to compare states. Where a molecule has no bound empty level, its LUMO is a state of its box. The dipole is the whole cell's, and is positive where its positive end is on top. Bader's charges are left out where their basins were doubtful, and on a slab with covalent bonds between like atoms, where their signs can mislead. Hirshfeld's are on another scale, and are usually several times smaller. ", "in_order": [{"state": "the surface before the step", "is": "a minimum", "bonded_neighbours_Å": {"Si11": "Si12 2.30, Si27 2.38, Si23 2.38", "Si12": "Si11 2.30, Si28 2.33, Si24 2.33"}, "hirshfeld_charges_e": {"Si11": -0.05, "Si12": 0.11}, "gap_eV": {"r²SCAN+rVV10": 1.16, "HSE06-D3(BJ)": 1.56}, "band_edges_from_the_vacuum_eV": {"r²SCAN+rVV10": {"highest_filled": -6.06, "lowest_empty": -4.9}, "HSE06-D3(BJ)": {"highest_filled": -6.32, "lowest_empty": -4.76}}, "dipole_e_Å": -1.1}, {"state": "the arriving gas", "is": "a molecule of H₂O", "lengths_Å": {"O159–H160": 0.96}, "stiff_vibrations_per_cm": [1631, 3777, 3881], "bonded_neighbours_Å": {"O159": "H161 0.96, H160 0.96", "H160": "O159 0.96"}, "hirshfeld_charges_e": {"O159": -0.31, "H160": 0.15}, "homo_lumo_gap_eV": {"r²SCAN+rVV10": 7.2, "HSE06-D3(BJ)": 7.96}}, {"state": "the adsorbed complex", "is": "a minimum off the path, the lowest that was found with the gas whole, which may lie at another site", "energy_eV": -1.22, "lengths_Å": {"O159–H160": 0.99, "O159–Si12": 1.92, "H160–Si12": 2.45}, "stiff_vibrations_per_cm": [1627, 3381, 3490], "bonded_neighbours_Å": {"Si12": "O159 1.92, Si24 2.35, Si28 2.35, Si11 2.40", "O159": "H161 0.98, H160 0.99, Si12 1.92", "H160": "O159 0.99"}, "hirshfeld_charges_e": {"Si12": 0.13, "O159": -0.13, "H160": 0.16}, "gap_eV": {"r²SCAN+rVV10": 1.34, "HSE06-D3(BJ)": 1.72}, "dipole_e_Å": -0.85, "other_bonds_since_the_reactants": "Si12–O159 formed"}, {"state": "the path's start", "is": "a minimum", "energy_eV": -1.19, "lengths_Å": {"O159–Si11": 1.92, "H160–Si12": 3.24, "O159–H160": 0.97}}, {"state": "the saddle", "is": "a saddle", "energy_eV": -0.8, "lengths_Å": {"O159–Si11": 1.79, "H160–Si12": 1.89, "O159–H160": 1.24}, "angles_deg": {"H160–O159–Si11": 86, "O159–H160–Si12": 131}, "imaginary_wavenumber_per_cm": 1298, "stiff_vibrations_per_cm": [1359, 3588], "bonded_neighbours_Å": {"Si11": "O159 1.79, Si23 2.33, Si27 2.34, Si12 2.38", "Si12": "H160 1.89, Si28 2.36, Si24 2.36, Si11 2.38", "O159": "H161 0.98, H160 1.24, Si11 1.79", "H160": "O159 1.24, Si12 1.89"}, "hirshfeld_charges_e": {"Si11": 0.14, "Si12": -0.06, "O159": -0.17, "H160": 0.06}, "gap_eV": {"r²SCAN+rVV10": 1.71, "HSE06-D3(BJ)": 2.12}, "dipole_e_Å": -0.92}, {"state": "the path's end", "is": "a minimum", "energy_eV": -2.94, "lengths_Å": {"O159–Si11": 1.65, "H160–Si12": 1.49, "O159–H160": 3.63}, "stiff_vibrations_per_cm": [2180, 3775], "bonded_neighbours_Å": {"Si11": "O159 1.65, Si27 2.36, Si23 2.36, Si12 2.43", "Si12": "H160 1.49, Si24 2.35, Si28 2.36, Si11 2.43", "O159": "H161 0.96, Si11 1.65", "H160": "Si12 1.49"}, "hirshfeld_charges_e": {"Si11": 0.18, "Si12": 0.07, "O159": -0.29, "H160": -0.06}, "gap_eV": {"r²SCAN+rVV10": 1.83, "HSE06-D3(BJ)": 2.28}, "dipole_e_Å": -1.02}]}, "structures": {"about": "Positions in Å of the reacting groups and the atoms that hold them, with the vacuum along +z. The slab is periodic in its plane, so two bonded atoms may be printed a cell apart. The minima and saddles are r²SCAN+rVV10's.", "the path's start": "Si11 8.65 7.65 14.79; Si12 10.98 7.69 15.27; Si23 7.82 5.77 13.66; Si24 11.42 5.87 13.80; Si27 7.80 9.60 13.77; Si28 11.42 9.51 13.80; O159 7.84 7.39 16.51; H160 8.39 7.77 17.22; H161 7.72 6.43 16.72", "the saddle": "Si11 8.55 7.65 14.80; Si12 10.91 7.69 15.11; Si23 7.78 5.74 13.70; Si24 11.43 5.81 13.78; Si27 7.77 9.61 13.78; Si28 11.44 9.57 13.80; O159 8.46 7.51 16.58; H160 9.70 7.53 16.56; H161 8.09 6.68 16.94", "the path's end": "Si11 8.39 7.67 15.02; Si12 10.81 7.68 15.01; Si23 7.79 5.78 13.73; Si24 11.43 5.78 13.76; Si27 7.79 9.59 13.78; Si28 11.43 9.59 13.77; O159 7.73 7.69 16.52; H160 11.36 7.68 16.39; H161 7.63 6.85 16.98"}, "run_times": ["relaxations with the learned potential PET-MAD and D3(BJ) (158 atoms): 81 s on 8 vCPUs (AMD EPYC).", "search for the step's paths with the learned potential PET-MAD and D3(BJ) (161 atoms): 2,794 s on 16 vCPUs (AMD EPYC).", "single points of a molecule or a capped cluster in HSE06-D3(BJ), ωB97M-V, r²SCAN+rVV10, in a triple-zeta basis, in PySCF, 2 runs (3 to 21 atoms): 13 to 257 s each on 8 vCPUs (AMD EPYC).", "CCSD(T) of a molecule or a capped cluster in a triple-zeta basis, with MP2 in a quadruple-zeta one, in PySCF, 4 runs (21 to 24 atoms): 1,186 to 2,224 s each on 16 vCPUs (AMD EPYC, Intel Xeon).", "CCSD(T) of a molecule or a capped cluster in a triple-zeta basis, with MP2 in a quadruple-zeta one, in PySCF (3 atoms): 10 s on 8 vCPUs (AMD EPYC).", "single points of a molecule or a capped cluster in HSE06-D3(BJ), ωB97M-V, r²SCAN+rVV10, in a triple-zeta basis, in PySCF, 3 runs (24 atoms): 190 to 536 s each on 16 vCPUs (AMD EPYC)."]}